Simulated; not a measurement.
{"formula": "KLaP2S6", "space_group": "P2_1/c", "property": "infrared spectrum", "method": {"name": "r²SCAN, from the harmonic vibrations at Γ and the Born charges", "program": "dft", "known_error": "In our tests of r²SCAN on 200 measured infrared and Raman lines of 41 crystals, half of the frequencies were within 1.6% and nine in ten within 7%, soft ones worst, but no intensity was compared with a measurement."}, "notes": ["By symmetry, the optical modes are 30Ag + 30Bg, seen in Raman spectra alone; and 29Au + 28Bu, seen in infrared spectra alone.", "Only a few kinds of bond are examined in naming a mode's motion, so it may also stretch others.", "The lines are at their harmonic, transverse frequencies. Stability away from Γ wasn't calculated. Intensities are areas, averaged over directions and for a mole of the formula as it's written. A relative one has the largest as 100, and is null where symmetry forbids the line. Brackets give the direction of the field that is absorbed. Only the main shares of the kinetic energy are given.", "The remaining notes are on the crystal's structure and ground state.", "The gap in r²SCAN is typically 20 to 30% too narrow, by our tests."], "caution": "Some of these results are doubtful; see the notes after them.", "values": {"infrared_active_lines": 57, "strongest_line_cm-1": 627, "its_intensity_km_per_mol": 417, "total_intensity_km_per_mol": 2815, "highest_polar_longitudinal_frequency_cm-1": 644, "lines": [{"frequency_cm-1": 48, "symmetry": "Bg", "relative_intensity": null, "raman_active": true, "kinetic_energy": "S 40%, La 33%"}, {"frequency_cm-1": 55, "symmetry": "Bg", "relative_intensity": null, "raman_active": true, "kinetic_energy": "S 39%, La 36%"}, {"frequency_cm-1": 55, "symmetry": "Ag", "relative_intensity": null, "raman_active": true, "kinetic_energy": "S 42%, La 37%"}, {"frequency_cm-1": 60, "symmetry": "Ag", "relative_intensity": null, "raman_active": true, "kinetic_energy": "S 39%, La 33%, K 16%"}, {"frequency_cm-1": 63, "symmetry": "Bu (⊥ b)", "relative_intensity": 0, "raman_active": false, "kinetic_energy": "S 45%, La 33%, K 18%"}, {"frequency_cm-1": 68, "symmetry": "Bg", "relative_intensity": null, "raman_active": true, "kinetic_energy": "S 40%, K 33%, La 21%"}, {"frequency_cm-1": 68, "symmetry": "Au (∥ b)", "relative_intensity": 0, "raman_active": false, "kinetic_energy": "S 38%, K 31%, La 19%"}, {"frequency_cm-1": 77, "symmetry": "Ag", "relative_intensity": null, "raman_active": true, "kinetic_energy": "S 42%, La 39%"}, {"frequency_cm-1": 78, "symmetry": "Au (∥ b)", "relative_intensity": 0, "raman_active": false, "kinetic_energy": "La 66%, S 26%"}, {"frequency_cm-1": 78, "symmetry": "Bu (⊥ b)", "relative_intensity": 5, "raman_active": false, "kinetic_energy": "La 38%, S 31%, K 29%"}, {"frequency_cm-1": 79, "symmetry": "Ag", "relative_intensity": null, "raman_active": true, "kinetic_energy": "K 47%, S 30%, La 17%"}, {"frequency_cm-1": 80, "symmetry": "Au (∥ b)", "relative_intensity": 0, "raman_active": false, "kinetic_energy": "K 47%, La 27%, S 23%"}, {"frequency_cm-1": 87, "symmetry": "Bu (⊥ b)", "relative_intensity": 4, "raman_active": false, "kinetic_energy": "S 41%, K 36%"}, {"frequency_cm-1": 88, "symmetry": "Ag", "relative_intensity": null, "raman_active": true, "kinetic_energy": "K 47%, La 27%, S 21%"}, {"frequency_cm-1": 88, "symmetry": "Bg", "relative_intensity": null, "raman_active": true, "kinetic_energy": "La 37%, K 32%, S 27%"}, {"frequency_cm-1": 90, "symmetry": "Ag", "relative_intensity": null, "raman_active": true, "kinetic_energy": "K 44%, La 35%, S 17%"}, {"frequency_cm-1": 92, "symmetry": "Bu (⊥ b)", "relative_intensity": 4, "raman_active": false, "kinetic_energy": "K 65%, S 19%"}, {"frequency_cm-1": 94, "symmetry": "Au (∥ b)", "relative_intensity": 0, "raman_active": false, "kinetic_energy": "S 56%, K 34%"}, {"frequency_cm-1": 95, "symmetry": "Bg", "relative_intensity": null, "raman_active": true, "kinetic_energy": "K 38%, La 33%, S 24%"}, {"frequency_cm-1": 99, "symmetry": "Ag", "relative_intensity": null, "raman_active": true, "kinetic_energy": "S 42%, K 32%, La 21%"}, {"frequency_cm-1": 100, "symmetry": "Bg", "relative_intensity": null, "raman_active": true, "kinetic_energy": "S 61%, La 24%"}, {"frequency_cm-1": 100, "symmetry": "Au (∥ b)", "relative_intensity": 1, "raman_active": false, "kinetic_energy": "K 52%, S 28%, La 15%"}, {"frequency_cm-1": 103, "symmetry": "Bu (⊥ b)", "relative_intensity": 7, "raman_active": false, "kinetic_energy": "S 64%, La 17%"}, {"frequency_cm-1": 108, "symmetry": "Ag", "relative_intensity": null, "raman_active": true, "kinetic_energy": "S 62%, La 21%"}, {"frequency_cm-1": 109, "symmetry": "Bg", "relative_intensity": null, "raman_active": true, "kinetic_energy": "K 46%, S 40%"}, {"frequency_cm-1": 109, "symmetry": "Bu (⊥ b)", "relative_intensity": 20, "raman_active": false, "kinetic_energy": "S 47%, K 40%"}, {"frequency_cm-1": 111, "symmetry": "Au (∥ b)", "relative_intensity": 0, "raman_active": false, "kinetic_energy": "S 52%, K 32%"}, {"frequency_cm-1": 112, "symmetry": "Ag", "relative_intensity": null, "raman_active": true, "kinetic_energy": "S 61%, La 15%"}, {"frequency_cm-1": 112, "symmetry": "Bu (⊥ b)", "relative_intensity": 4, "raman_active": false, "kinetic_energy": "S 71%, La 16%"}, {"frequency_cm-1": 117, "symmetry": "Bg", "relative_intensity": null, "raman_active": true, "kinetic_energy": "K 37%, S 35%, La 24%"}, {"frequency_cm-1": 117, "symmetry": "Au (∥ b)", "relative_intensity": 7, "raman_active": false, "kinetic_energy": "S 48%, K 25%, P 21%", "motion": "shifts P₂S₆ groups"}, {"frequency_cm-1": 118, "symmetry": "Bg", "relative_intensity": null, "raman_active": true, "kinetic_energy": "K 44%, S 38%"}, {"frequency_cm-1": 119, "symmetry": "Ag", "relative_intensity": null, "raman_active": true, "kinetic_energy": "S 51%, K 23%"}, {"frequency_cm-1": 119, "symmetry": "Au (∥ b)", "relative_intensity": 10, "raman_active": false, "kinetic_energy": "S 56%, K 32%"}, {"frequency_cm-1": 121, "symmetry": "Bu (⊥ b)", "relative_intensity": 41, "raman_active": false, "kinetic_energy": "La 40%, S 35%", "motion": "stretches La–S"}, {"frequency_cm-1": 124, "symmetry": "Au (∥ b)", "relative_intensity": 17, "raman_active": false, "kinetic_energy": "S 51%, La 41%", "motion": "stretches La–S"}, {"frequency_cm-1": 126, "symmetry": "Bg", "relative_intensity": null, "raman_active": true, "kinetic_energy": "S 63%, P 25%", "motion": "shifts P₂S₆ groups"}, {"frequency_cm-1": 128, "symmetry": "Au (∥ b)", "relative_intensity": 2, "raman_active": false, "kinetic_energy": "S 80%"}, {"frequency_cm-1": 131, "symmetry": "Bg", "relative_intensity": null, "raman_active": true, "kinetic_energy": "S 49%, La 31%"}, {"frequency_cm-1": 132, "symmetry": "Ag", "relative_intensity": null, "raman_active": true, "kinetic_energy": "S 65%, K 17%"}, {"frequency_cm-1": 133, "symmetry": "Bu (⊥ b)", "relative_intensity": 8, "raman_active": false, "kinetic_energy": "S 55%, K 20%, La 18%"}, {"frequency_cm-1": 133, "symmetry": "Bu (⊥ b)", "relative_intensity": 8, "raman_active": false, "kinetic_energy": "S 60%, K 32%"}, {"frequency_cm-1": 134, "symmetry": "Au (∥ b)", "relative_intensity": 0, "raman_active": false, "kinetic_energy": "La 47%, S 37%"}, {"frequency_cm-1": 144, "symmetry": "Bg", "relative_intensity": null, "raman_active": true, "kinetic_energy": "S 89%", "motion": "turns P₂S₆ groups"}, {"frequency_cm-1": 144, "symmetry": "Au (∥ b)", "relative_intensity": 2, "raman_active": false, "kinetic_energy": "S 82%", "motion": "stretches La–S"}, {"frequency_cm-1": 146, "symmetry": "Ag", "relative_intensity": null, "raman_active": true, "kinetic_energy": "S 71%", "motion": "stretches La–S"}, {"frequency_cm-1": 148, "symmetry": "Ag", "relative_intensity": null, "raman_active": true, "kinetic_energy": "S 80%", "motion": "bends P₂S₆ groups"}, {"frequency_cm-1": 150, "symmetry": "Bg", "relative_intensity": null, "raman_active": true, "kinetic_energy": "S 73%, La 20%", "motion": "bends P₂S₆ groups"}, {"frequency_cm-1": 151, "symmetry": "Bu (⊥ b)", "relative_intensity": 5, "raman_active": false, "kinetic_energy": "S 62%, La 28%", "motion": "stretches La–S"}, {"frequency_cm-1": 161, "symmetry": "Bg", "relative_intensity": null, "raman_active": true, "kinetic_energy": "S 86%", "motion": "bends P₂S₆ groups"}, {"frequency_cm-1": 163, "symmetry": "Au (∥ b)", "relative_intensity": 8, "raman_active": false, "kinetic_energy": "S 83%", "motion": "bends P₂S₆ groups"}, {"frequency_cm-1": 164, "symmetry": "Bu (⊥ b)", "relative_intensity": 3, "raman_active": false, "kinetic_energy": "S 92%", "motion": "bends P₂S₆ groups"}, {"frequency_cm-1": 166, "symmetry": "Ag", "relative_intensity": null, "raman_active": true, "kinetic_energy": "S 90%", "motion": "bends P₂S₆ groups"}, {"frequency_cm-1": 166, "symmetry": "Bu (⊥ b)", "relative_intensity": 1, "raman_active": false, "kinetic_energy": "S 90%", "motion": "bends P₂S₆ groups"}, {"frequency_cm-1": 173, "symmetry": "Ag", "relative_intensity": null, "raman_active": true, "kinetic_energy": "S 82%", "motion": "bends P₂S₆ groups"}, {"frequency_cm-1": 174, "symmetry": "Au (∥ b)", "relative_intensity": 0, "raman_active": false, "kinetic_energy": "S 94%", "motion": "bends P₂S₆ groups"}, {"frequency_cm-1": 176, "symmetry": "Bg", "relative_intensity": null, "raman_active": true, "kinetic_energy": "S 91%", "motion": "bends P₂S₆ groups"}, {"frequency_cm-1": 189, "symmetry": "Ag", "relative_intensity": null, "raman_active": true, "kinetic_energy": "S 94%", "motion": "bends P₂S₆ groups"}, {"frequency_cm-1": 194, "symmetry": "Bg", "relative_intensity": null, "raman_active": true, "kinetic_energy": "S 91%", "motion": "bends P₂S₆ groups"}, {"frequency_cm-1": 196, "symmetry": "Bu (⊥ b)", "relative_intensity": 6, "raman_active": false, "kinetic_energy": "S 95%", "motion": "bends P₂S₆ groups"}, {"frequency_cm-1": 196, "symmetry": "Au (∥ b)", "relative_intensity": 2, "raman_active": false, "kinetic_energy": "S 91%", "motion": "bends P₂S₆ groups"}, {"frequency_cm-1": 198, "symmetry": "Ag", "relative_intensity": null, "raman_active": true, "kinetic_energy": "S 94%", "motion": "bends P₂S₆ groups"}, {"frequency_cm-1": 202, "symmetry": "Bg", "relative_intensity": null, "raman_active": true, "kinetic_energy": "S 92%", "motion": "bends P₂S₆ groups"}, {"frequency_cm-1": 204, "symmetry": "Bu (⊥ b)", "relative_intensity": 4, "raman_active": false, "kinetic_energy": "S 92%", "motion": "bends P₂S₆ groups"}, {"frequency_cm-1": 206, "symmetry": "Au (∥ b)", "relative_intensity": 2, "raman_active": false, "kinetic_energy": "S 91%", "motion": "bends P₂S₆ groups"}, {"frequency_cm-1": 208, "symmetry": "Au (∥ b)", "relative_intensity": 0, "raman_active": false, "kinetic_energy": "S 92%", "motion": "bends P₂S₆ groups"}, {"frequency_cm-1": 212, "symmetry": "Ag", "relative_intensity": null, "raman_active": true, "kinetic_energy": "S 93%", "motion": "bends P₂S₆ groups"}, {"frequency_cm-1": 214, "symmetry": "Bg", "relative_intensity": null, "raman_active": true, "kinetic_energy": "S 92%", "motion": "bends P₂S₆ groups"}, {"frequency_cm-1": 221, "symmetry": "Bu (⊥ b)", "relative_intensity": 1, "raman_active": false, "kinetic_energy": "S 90%", "motion": "bends P₂S₆ groups"}, {"frequency_cm-1": 234, "symmetry": "Au (∥ b)", "relative_intensity": 0, "raman_active": false, "kinetic_energy": "S 89%", "motion": "bends P₂S₆ groups"}, {"frequency_cm-1": 236, "symmetry": "Bg", "relative_intensity": null, "raman_active": true, "kinetic_energy": "S 89%", "motion": "bends P₂S₆ groups"}, {"frequency_cm-1": 239, "symmetry": "Bu (⊥ b)", "relative_intensity": 7, "raman_active": false, "kinetic_energy": "S 86%", "motion": "bends P₂S₆ groups"}, {"frequency_cm-1": 241, "symmetry": "Ag", "relative_intensity": null, "raman_active": true, "kinetic_energy": "S 87%", "motion": "bends P₂S₆ groups"}, {"frequency_cm-1": 242, "symmetry": "Au (∥ b)", "relative_intensity": 2, "raman_active": false, "kinetic_energy": "S 86%", "motion": "bends P₂S₆ groups"}, {"frequency_cm-1": 244, "symmetry": "Bu (⊥ b)", "relative_intensity": 22, "raman_active": false, "kinetic_energy": "S 84%", "motion": "bends P₂S₆ groups"}, {"frequency_cm-1": 246, "symmetry": "Ag", "relative_intensity": null, "raman_active": true, "kinetic_energy": "S 89%", "motion": "bends P₂S₆ groups"}, {"frequency_cm-1": 251, "symmetry": "Bg", "relative_intensity": null, "raman_active": true, "kinetic_energy": "S 86%", "motion": "bends P₂S₆ groups"}, {"frequency_cm-1": 258, "symmetry": "Ag", "relative_intensity": null, "raman_active": true, "kinetic_energy": "S 81%, P 19%", "motion": "bends P₂S₆ groups"}, {"frequency_cm-1": 261, "symmetry": "Bg", "relative_intensity": null, "raman_active": true, "kinetic_energy": "S 80%, P 19%", "motion": "bends P₂S₆ groups"}, {"frequency_cm-1": 262, "symmetry": "Au (∥ b)", "relative_intensity": 2, "raman_active": false, "kinetic_energy": "S 79%, P 20%", "motion": "bends P₂S₆ groups"}, {"frequency_cm-1": 262, "symmetry": "Bu (⊥ b)", "relative_intensity": 2, "raman_active": false, "kinetic_energy": "S 80%, P 20%", "motion": "bends P₂S₆ groups"}, {"frequency_cm-1": 271, "symmetry": "Bu (⊥ b)", "relative_intensity": 6, "raman_active": false, "kinetic_energy": "S 81%, P 19%", "motion": "bends P₂S₆ groups"}, {"frequency_cm-1": 273, "symmetry": "Ag", "relative_intensity": null, "raman_active": true, "kinetic_energy": "S 81%, P 18%", "motion": "bends P₂S₆ groups"}, {"frequency_cm-1": 276, "symmetry": "Bg", "relative_intensity": null, "raman_active": true, "kinetic_energy": "S 70%, P 29%", "motion": "bends P₂S₆ groups"}, {"frequency_cm-1": 277, "symmetry": "Au (∥ b)", "relative_intensity": 11, "raman_active": false, "kinetic_energy": "S 81%, P 18%", "motion": "bends P₂S₆ groups"}, {"frequency_cm-1": 286, "symmetry": "Bg", "relative_intensity": null, "raman_active": true, "kinetic_energy": "S 72%, P 27%", "motion": "bends P₂S₆ groups"}, {"frequency_cm-1": 287, "symmetry": "Bu (⊥ b)", "relative_intensity": 18, "raman_active": false, "kinetic_energy": "S 59%, P 40%", "motion": "bends P₂S₆ groups"}, {"frequency_cm-1": 289, "symmetry": "Au (∥ b)", "relative_intensity": 29, "raman_active": false, "kinetic_energy": "S 61%, P 38%", "motion": "bends P₂S₆ groups"}, {"frequency_cm-1": 290, "symmetry": "Ag", "relative_intensity": null, "raman_active": true, "kinetic_energy": "S 57%, P 42%", "motion": "bends P₂S₆ groups"}, {"frequency_cm-1": 381, "symmetry": "Au (∥ b)", "relative_intensity": 0, "raman_active": false, "kinetic_energy": "S 79%, P 21%", "motion": "stretches P–P"}, {"frequency_cm-1": 383, "symmetry": "Bg", "relative_intensity": null, "raman_active": true, "kinetic_energy": "S 80%, P 20%", "motion": "stretches P–P"}, {"frequency_cm-1": 384, "symmetry": "Bu (⊥ b)", "relative_intensity": 0, "raman_active": false, "kinetic_energy": "S 80%, P 20%", "motion": "stretches P–P"}, {"frequency_cm-1": 384, "symmetry": "Ag", "relative_intensity": null, "raman_active": true, "kinetic_energy": "S 79%, P 21%", "motion": "stretches P–P"}, {"frequency_cm-1": 448, "symmetry": "Bg", "relative_intensity": null, "raman_active": true, "kinetic_energy": "S 79%, P 21%", "motion": "stretches P–S symmetrically"}, {"frequency_cm-1": 448, "symmetry": "Au (∥ b)", "relative_intensity": 23, "raman_active": false, "kinetic_energy": "S 78%, P 22%", "motion": "stretches P–S symmetrically"}, {"frequency_cm-1": 449, "symmetry": "Ag", "relative_intensity": null, "raman_active": true, "kinetic_energy": "S 77%, P 23%", "motion": "stretches P–S symmetrically"}, {"frequency_cm-1": 449, "symmetry": "Bu (⊥ b)", "relative_intensity": 20, "raman_active": false, "kinetic_energy": "S 80%, P 20%", "motion": "stretches P–S symmetrically"}, {"frequency_cm-1": 552, "symmetry": "Bg", "relative_intensity": null, "raman_active": true, "kinetic_energy": "P 73%, S 27%", "motion": "stretches P–S"}, {"frequency_cm-1": 555, "symmetry": "Bu (⊥ b)", "relative_intensity": 5, "raman_active": false, "kinetic_energy": "P 72%, S 27%", "motion": "stretches P–S"}, {"frequency_cm-1": 556, "symmetry": "Ag", "relative_intensity": null, "raman_active": true, "kinetic_energy": "P 73%, S 26%", "motion": "stretches P–S"}, {"frequency_cm-1": 557, "symmetry": "Au (∥ b)", "relative_intensity": 3, "raman_active": false, "kinetic_energy": "P 75%, S 25%", "motion": "stretches P–S symmetrically"}, {"frequency_cm-1": 566, "symmetry": "Bu (⊥ b)", "relative_intensity": 46, "raman_active": false, "kinetic_energy": "P 65%, S 35%", "motion": "stretches P–S antisymmetrically"}, {"frequency_cm-1": 568, "symmetry": "Au (∥ b)", "relative_intensity": 25, "raman_active": false, "kinetic_energy": "P 63%, S 37%", "motion": "stretches P–S antisymmetrically"}, {"frequency_cm-1": 568, "symmetry": "Ag", "relative_intensity": null, "raman_active": true, "kinetic_energy": "P 64%, S 36%", "motion": "stretches P–S antisymmetrically"}, {"frequency_cm-1": 572, "symmetry": "Bg", "relative_intensity": null, "raman_active": true, "kinetic_energy": "P 65%, S 35%", "motion": "stretches P–S antisymmetrically"}, {"frequency_cm-1": 578, "symmetry": "Ag", "relative_intensity": null, "raman_active": true, "kinetic_energy": "P 65%, S 35%", "motion": "stretches P–S antisymmetrically"}, {"frequency_cm-1": 585, "symmetry": "Bu (⊥ b)", "relative_intensity": 25, "raman_active": false, "kinetic_energy": "P 65%, S 35%", "motion": "stretches P–S antisymmetrically"}, {"frequency_cm-1": 585, "symmetry": "Au (∥ b)", "relative_intensity": 38, "raman_active": false, "kinetic_energy": "P 64%, S 36%", "motion": "stretches P–S antisymmetrically"}, {"frequency_cm-1": 588, "symmetry": "Bg", "relative_intensity": null, "raman_active": true, "kinetic_energy": "P 64%, S 35%", "motion": "stretches P–S antisymmetrically"}, {"frequency_cm-1": 591, "symmetry": "Bu (⊥ b)", "relative_intensity": 81, "raman_active": false, "kinetic_energy": "P 62%, S 38%", "motion": "stretches P–S antisymmetrically"}, {"frequency_cm-1": 592, "symmetry": "Au (∥ b)", "relative_intensity": 20, "raman_active": false, "kinetic_energy": "P 61%, S 39%", "motion": "stretches P–S antisymmetrically"}, {"frequency_cm-1": 600, "symmetry": "Bg", "relative_intensity": null, "raman_active": true, "kinetic_energy": "P 61%, S 39%", "motion": "stretches P–S antisymmetrically"}, {"frequency_cm-1": 600, "symmetry": "Ag", "relative_intensity": null, "raman_active": true, "kinetic_energy": "P 61%, S 39%", "motion": "stretches P–S antisymmetrically"}, {"frequency_cm-1": 627, "symmetry": "Ag", "relative_intensity": null, "raman_active": true, "kinetic_energy": "P 63%, S 37%", "motion": "stretches P–S antisymmetrically"}, {"frequency_cm-1": 627, "symmetry": "Bu (⊥ b)", "relative_intensity": 100, "raman_active": false, "kinetic_energy": "P 63%, S 37%", "motion": "stretches P–S antisymmetrically"}, {"frequency_cm-1": 634, "symmetry": "Au (∥ b)", "relative_intensity": 16, "raman_active": false, "kinetic_energy": "P 63%, S 37%", "motion": "stretches P–S antisymmetrically"}, {"frequency_cm-1": 643, "symmetry": "Bg", "relative_intensity": null, "raman_active": true, "kinetic_energy": "P 63%, S 37%", "motion": "stretches P–S antisymmetrically"}]}, "structure": {"cell": {"a": 12.103, "b": 7.608, "c": 11.451, "beta": 109.74}, "sites": [["K", "4e", 0.1293, 0.0949, 0.3736], ["La", "4e", 0.3505, 0.607, 0.5965], ["P", "4e", 0.2097, 0.6179, 0.2658], ["P", "4e", 0.3286, 0.1, 0.754], ["S", "4e", 0.1145, 0.5239, 0.3645], ["S", "4e", 0.1297, 0.7011, 0.0904], ["S", "4e", 0.2255, 0.2147, 0.1443], ["S", "4e", 0.323, 0.6932, 0.8604], ["S", "4e", 0.4099, 0.1833, 0.931], ["S", "4e", 0.4452, 0.5171, 0.1846]], "relaxed_in": "r²SCAN", "starting_structure": "a measured one from the Crystallography Open Database"}, "ground_state": {"method": "r²SCAN", "program": "dft", "energy_above_hull_meV_per_atom": 0, "magnetic_order": "none"}, "notes_on_the_results": {"notes": ["The second strongest line, at 591 cm⁻¹, is 81% as strong as the strongest, so a small error could make them change places.", "The Born charges, as means over directions and each element's atoms, are 1.31 for K, 3.72 for La, 2.03 for P and −1.51 for S. A line's dipole needn't follow from the mean Born charges, since their principal values run from 2.91 to 4.69 for La, from 0.93 to 3.03 for P and from −3.08 to −0.76 for S."]}, "run_times": {"this_property": ["r²SCAN DFPT Γ-point phonons, permittivity and Born charges with their ground state (40 atoms, 12 k-points, further k-points of its own for the field's response): 2.4 min on 16 vCPUs (Intel Xeon)."]}}